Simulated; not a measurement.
{"formula": "BaIn2O4", "space_group": "P2_1/c", "property": "point defect", "of": {"defect": "In on Ba's site", "site": ["Ba", "4e", 0.2461, 0.7436, 0.3092]}, "method": {"name": "DD-RSH-CAM supercell at one k-point, with the atoms relaxed from where r²SCAN left them after a search in PBEsol, and corrected for its size, with r²SCAN's changes of energy in a larger supercell of 224 atoms", "program": "VASP 6.6.1, with our DFT code for the band gap and the permittivities, and pydefect 0.10.1 for the correction", "known_error": "This sort of defect wasn't checked systematically, but donors' levels deeper than 0.1 eV were 0.4 eV from measured ones on average, and anion vacancies' 0.2 eV; those tests had no larger supercell and no relaxation in the hybrid."}, "notes": ["Only the nearest neighbours are listed, so longer bonds may be left out. An element's sites are numbered in the order in which the structure lists them.", "The remaining notes are on the crystal's structure and ground state.", "The gap of an oxide of Zn, Cd, In or tetravalent Sn in r²SCAN is often half the real one."], "caution": "Some of these results are doubtful; see the notes after them.", "structure": {"cell": {"a": 10.424, "b": 5.847, "c": 14.478, "beta": 110.06}, "sites": [["Ba", "4e", 0.0799, 0.2438, 0.4384], ["Ba", "4e", 0.2461, 0.7436, 0.3092], ["In", "4e", 0.0821, 0.2433, 0.1864], ["In", "4e", 0.2729, 0.7496, 0.5701], ["In", "4e", 0.3784, 0.2457, 0.6929], ["In", "4e", 0.4445, 0.2462, 0.4462], ["O", "4e", 0.0089, 0.0175, 0.2677], ["O", "4e", 0.0914, 0.6948, 0.4463], ["O", "4e", 0.1881, 0.0419, 0.6149], ["O", "4e", 0.2155, 0.5069, 0.6543], ["O", "4e", 0.2833, 0.2025, 0.8168], ["O", "4e", 0.367, 0.5755, 0.9803], ["O", "4e", 0.419, 0.0523, 0.065], ["O", "4e", 0.4614, 0.5958, 0.1917]], "relaxed_in": "r²SCAN", "starting_structure": "a calculated one from the Materials Project"}, "values": {"host_band_gap_eV": 3.91, "stable_charges": [1, 0], "transition_levels": [{"charges": "+1/0", "above_valence_band_eV": 3.91, "below_conduction_band_eV": 0.0, "kind": "shallow donor"}]}, "ground_state": {"method": "r²SCAN", "program": "our DFT code", "energy_above_hull_meV_per_atom": 20, "magnetic_order": "none"}, "notes_on_the_results": {"notes": ["Charges from +1 to −1 were calculated, in a supercell of 112 atoms whose images lie 11.7 Å apart. There, at one mean-value k-point, away from Γ, VASP relaxed 32 defect structures with PBEsol, and then, with r²SCAN, the best at each charge that the defect held. A relaxation stops, often at its first step in the second functional, once it is predicted to gain under 4 meV more in the first or 8 meV in the second, and that gain is counted. One that runs out of steps may have up to 50 meV left. The size correction (after Kumagai and Oba) uses a static permittivity of 16 to 33 by axis. Each of two sites of Ba had its own search through the charges. The numbers here are for the site Ba2, on which the defect costs least in r²SCAN, to within 0.05 eV, at a charge of +1.", "VASP then relaxed the perfect cell and two of the defect's structures in DD-RSH-CAM, on the same lattice. The perfect cell's atoms moved by up to 0.10 Å, which gained 0.21 eV, and the defect's structures were given the same moves beforehand. The valence-band top is the perfect cell's highest level, moved by r²SCAN's step from its k-point to the true top. The gap of 3.91 eV is DD-RSH-CAM's by our DFT code on r²SCAN's structure, plus the 0.16 eV by which relaxing widened it at the cell's k-point. DD-RSH-CAM's share of exact exchange falls from 100% at short range to 23% at long range, which is the inverse of the crystal's electronic permittivity, and is half way between at 0.3 Å.", "With r²SCAN, VASP also relaxed the states that are stable or nearly so in a larger supercell, of 224 atoms whose images lie 14.7 Å apart, and corrected them likewise. That changed their energies by −0.05 eV at +1. DD-RSH-CAM wasn't run in that cell, and its energies at those charges are given the same changes.", "As the Fermi level rises through the gap, the defect's charge goes from +1 to 0. (+1/0) is shallow: no deeper state of its electron was found, and a hydrogen-like model with a calculated band mass of 0.29 free-electron masses binds it by under 0.01 eV. No negative state was found to be stable in the gap.", "Counting from the valence-band top, the study from r²SCAN's energies, in HSE06's gap of 2.7 eV, has (+1/0) shallow, under 0.01 eV from the conduction-band bottom by a hydrogen-like model.", "At a charge of +1, it has 6 O at 2.21 to 2.31 Å, where Ba had 6 O at 2.58 to 2.96 Å, and lies 0.5 Å off the site.", "In DD-RSH-CAM some of the charge is in a band at a charge of 0, so that state is left out.", "The defect's own relaxation in DD-RSH-CAM gained 0.14 eV at +1.", "At a charge of −1 the extra electrons spread widely from each of the search's usual starting structures that settled in PBEsol, whose conduction band lies too low. So four distorted starting structures were relaxed again at a k-point where that band lies 0.71 eV higher. None gave a settled structure with those electrons localised in the gap. A DX centre isn't ruled out.", "The levels on the other site are only for information, and are from r²SCAN's energies in the first supercell, counted from HSE06's valence-band top. On Ba1 it costs 0.66 eV more in mid-gap, and has (+1/0) shallow, under 0.01 eV from the conduction-band bottom by a hydrogen-like model.", "These further numbers aren't settled. A state at a charge of 0 isn't counted, since some of the charge is in a band. If it is counted, then by DD-RSH-CAM's own states, at +1 and 0, (+1/0) lies 0.18 eV inside the conduction band. The energy of so spread an electron depends on the cell. At its one k-point, the perfect crystal's lowest empty level lies 0.66 eV above the conduction-band bottom, and the electron gains up to 0.34 eV by exchange with itself.", "A shallow level's depth isn't the hybrid's own, since the model takes its mass and permittivity from the study in r²SCAN. In our tests on nine oxides of Zn, Cd or main-group metals, DD-RSH-CAM's gap was always wider than the measured one, by 0.7 eV on average. So this gap may be too wide, and levels may lie nearer one edge or both than is given.", "The remaining notes are on the crystal's structure and ground state.", "The crystal lies 20 meV per atom above another structure of this formula, one from OQMD in space group P2_1/m."]}, "run_times": {"this_property": ["Our DFT code, r²SCAN DFPT permittivity and Born charges with their ground state (56 atoms, 18 k-points, further k-points of its own for the field's response): 5.7 min on 16 vCPUs (AMD EPYC).", "Our DFT code, RPA@r²SCAN dielectric matrix at one q-point with its ground state (56 atoms, 2 k-points, 3,458 empty bands, 100 eV screening cutoff): 11 min on 16 vCPUs (Intel Xeon).", "Our DFT code, DD-RSH-CAM single point (56 atoms, 12 k-points): 4.3 min on 32 vCPUs (AMD EPYC).", "Our DFT code, DD-RSH-CAM's screened stand-in single point with band energies (56 atoms, 12 k-points, bands at 7 k-points): 6.8 min on 32 vCPUs (AMD EPYC).", "Our DFT code, r²SCAN single point (56 atoms, 12 k-points): 59 s on 4 vCPUs (Intel Xeon Platinum 8124M).", "Our DFT code, HSE06 single point with band energies (56 atoms, 12 k-points, bands at 7 k-points): 13 min on 32 vCPUs (Intel Xeon).", "Our DFT code, r²SCAN single point with band energies (56 atoms, 30 k-points, bands at 4 k-points): 38 s on 4 vCPUs (Intel Xeon 6975P-C).", "Our DFT code, r²SCAN DFPT Γ-point phonons, permittivity and Born charges with their ground state (56 atoms, 18 k-points, further k-points of its own for the field's response): 10 min on 16 vCPUs (AMD EPYC).", "pydefect, finite-size charge corrections, 35 runs: 2 to 4 s each on 4 vCPUs, summing to 86 s.", "Its runs, timed or not, include those on the perfect crystal, and the semilocal search for the defect's structures."]}}